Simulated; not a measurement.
{"formula": "HfTiPd4Zn2", "space_group": "P4/mmm", "property": "Bader charges", "method": {"name": "r²SCAN, with Bader's analysis of the density", "program": "our DFT code", "known_error": "In our tests on over 100 crystals, our DFT code's and VASP's mean charges of an element differed by 0.01 e in the median, and by about 0.3 e at most, in perchlorates, where our DFT code's match a calculation with all the electrons."}, "notes": ["Sites are numbered by element in the order of the structure's list, and are given only where an element's atoms differ by 0.05 e or more.", "A Bader charge is not an oxidation state: in a salt it's usually smaller, and in an alloy it also counts how the atoms share the space.", "Our own script averages the atoms' charges, and gives any maximum of the density on a bond between two like atoms of a non-metal or metalloid to those atoms.", "Electrons between the atoms, as in an electride, count as an atom's unless the density has a maximum there.", "The values leave out spin–orbit coupling."], "caution": "The crystal's structure or ground state is in some doubt; see the notes after the results.", "structure": {"cell": {"a": 4.405, "c": 6.333}, "sites": [["Hf", "1a", 0, 0, 0], ["Ti", "1d", 0.5, 0.5, 0.5], ["Pd", "4i", 0, 0.5, 0.2592], ["Zn", "1b", 0, 0, 0.5], ["Zn", "1c", 0.5, 0.5, 0]], "relaxed_in": "r²SCAN", "starting_structure": "a calculated one from the Open Quantum Materials Database"}, "values": {"mean_charges_e": {"Hf": 1.81, "Ti": 1.54, "Pd": -0.95, "Zn": 0.23}, "charges_of_unlike_sites_e": {"Zn1": 0.27, "Zn2": 0.2}, "mean_basin_volumes_Å3": {"Hf": 12.7, "Ti": 9.8, "Pd": 18.8, "Zn": 12.6}}, "ground_state": {"method": "r²SCAN", "program": "our DFT code", "energy_above_hull_meV_per_atom": 29, "magnetic_order": "none"}, "notes_on_the_results": {"notes": ["The remaining notes are on the crystal's structure and ground state.", "Started from a learned potential's guess instead, DFT relaxes the crystal into another form, with space group P4/mmm and 15.15 Å³ per atom, which is 25 meV per atom lower, and which the energy above the hull doesn't count."]}, "run_times": {"this_property": ["Our DFT code, r²SCAN single point with Bader charges (8 atoms, 720 k-points): 30 s on 4 vCPUs (AMD EPYC)."]}}